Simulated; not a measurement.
{"formula": "SrMg2Sn2", "space_group": "P2_1/m", "property": "plasma frequency and Fermi velocity", "method": {"name": "r²SCAN", "program": "The DFT code and BoltzTraP2 26.3.1", "known_error": "In our tests on 28 metals, its plasma frequencies missed the measured ones by 13% in the median and were mostly too high, most of all in the magnets Fe and FeSn, at 1.7 and 2.6 times the measured."}, "notes": ["BoltzTraP2 interpolated the bands from 12020 irreducible k-points. The sums over the Fermi surface are at 300 K, without spin–orbit coupling. The plasma frequency is Drude's, unscreened. All electrons are taken to have one mean free path λ, which isn't calculated. Correlations that make electrons heavier are left out."], "caution": "The crystal's structure or ground state is in some doubt; see the notes after the results.", "values": {"plasma_frequency_eV": 2.41, "rms_fermi_velocity_1e5_m_per_s": 6.78, "resistivity_times_mean_free_path_1e-16_ohm_m2": 74.8, "lowest_plasma_frequency_eV": 0.64, "highest_plasma_frequency_eV": 3.63, "resistivity_times_mean_free_path_along_best_axis_1e-16_ohm_m2": 38.0, "resistivity_times_mean_free_path_along_worst_axis_1e-16_ohm_m2": 388}, "structure": {"cell": {"a": 4.794, "b": 4.795, "c": 12.182, "beta": 91.4}, "sites": [["Sr", "2e", 0.2305, 0.25, 0.2513], ["Mg", "2e", 0.2853, 0.25, 0.8639], ["Mg", "2e", 0.7488, 0.25, 0.5], ["Sn", "2e", 0.2573, 0.25, 0.6379], ["Sn", "2e", 0.7869, 0.25, 1.0001]], "relaxed_in": "r²SCAN", "starting_structure": "a guess, made by putting other elements into another crystal's structure, and relaxing or resizing it with learned potentials"}, "ground_state": {"method": "r²SCAN", "program": "dft", "energy_above_hull_meV_per_atom": 12, "magnetic_order": "none"}, "notes_on_the_results": {"notes": ["The plasma frequency is 3.63 eV along b, 1.96 along a and 0.64 normal to the ab plane, with a root mean square of 2.41. On their own k-mesh, these sums have 0.14 states per eV and atom at the Fermi level.", "The resistivity times λ is 38.0 × 10⁻¹⁶ Ω m² along b, 89.0 along a and 388 normal to the ab plane, with a harmonic mean of 74.8.", "The remaining notes are on the crystal's structure and ground state.", "The crystal lies 12 meV per atom above another structure of this formula, one from OQMD in space group I4/mmm."]}, "run_times": {"this_property": ["r²SCAN single point with band energies, 16 runs (10 atoms, 168 k-points): from 8 s (bands at 320 k-points) to 1.9 min (bands at 2,404 k-points) on 16 vCPUs, summing to 8.0 min.", "BoltzTraP2, band interpolation and Boltzmann transport, 4 runs (10 atoms, 5 bands): from 3 s (84 irreducible k-points) to 10 s (1,530 irreducible k-points) on 4 vCPUs (AMD EPYC), summing to 23 s.", "BoltzTraP2, band interpolation and Boltzmann transport, 2 runs (10 atoms, 5 bands): 43 s (4,172 irreducible k-points) and 8.3 min (12,020 irreducible k-points) on 32 vCPUs.", "Together these used 7.0 vCPU-hours."]}}